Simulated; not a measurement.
{"formula": "NiCuSn2", "space_group": "P2_1/m", "property": "orbital make-up of the electronic states", "method": {"name": "r²SCAN, with Löwdin's projections of the states", "program": "our DFT code", "known_error": "In our tests on 61 crystals, our DFT code and VASP agreed within 0.05 eV on a centre and 1 point on a share nine times in ten, but another choice of orbitals often changes a share by 10 to 60% of itself, and typically moves a centre by 0.1 eV, or by 0.3 for an early metal's d and 0.7 for a metal's p."}, "notes": ["Our DFT code projects the states on free atoms' orbitals, made orthogonal by Löwdin's method, and our own script averages over energy, so counts and shares are approximate.", "A shell's centre is the mean energy of the middle 80% of its filled states, over all its element's atoms, and its marks are the means around their 10% and 90% points. Its count includes its share of the bonds, so a formally empty shell has one too.", "Energies are from the Fermi level, and states are counted down to −12 eV, or −17 for Sn 5s and Sn 5p. A shell may have gaps between its marks, so its centre is a mean and needn't be a level. Weight in a distant band can pull a mark far out, and the centre too.", "Densities of states are of both spins, and are converged to about 5%, except beside narrow peaks and in dips. Those at the Fermi level are averaged over about 0.1 eV, so beside a steep edge they take in its tail.", "The rest of the states lies in shells that aren't named, such as most elements' outer s, or in no orbital, as between the atoms. Most metals' empty p shells aren't projected on, so their neighbours' counts and shares take in part of that weight.", "These states are calculated without spin–orbit coupling, which would split Sn 5p.", "The remaining notes are on the crystal's structure and ground state.", "r²SCAN puts grey tin, the reference for Sn, about 0.1 eV per atom too far below white tin, the metal (against the real difference in Mehl et al., arXiv:2010.07168). So a metal's formation energy can be about 0.1 eV too high for each Sn atom, as our fit to measured intermetallics also finds, with a wide scatter. That changes its energy above the hull only where elemental Sn is a competing phase."], "caution": "The crystal's structure or ground state is in some doubt; see the notes after the results.", "structure": {"cell": {"a": 5.087, "b": 4.014, "c": 7.147, "beta": 110.87}, "sites": [["Ni", "2e", 0.1437, 0.25, 0.2928], ["Cu", "2e", 0.1726, 0.25, 0.7843], ["Sn", "2e", 0.7045, 0.25, 0.4341], ["Sn", "2e", 0.7338, 0.25, 0.9242]], "relaxed_in": "r²SCAN", "starting_structure": "a calculated one from the Alexandria database"}, "values": {"filled_shells": {"Ni 3d": {"electrons_per_atom": 9.0, "centre_eV": -1.88, "lower_mark_eV": -3.4, "upper_mark_eV": -1.0}, "Cu 3d": {"electrons_per_atom": 9.7, "centre_eV": -3.47, "lower_mark_eV": -4.4, "upper_mark_eV": -2.2}, "Sn 5s": {"electrons_per_atom": 1.6, "centre_eV": -7.27, "lower_mark_eV": -10.4, "upper_mark_eV": -1.9}, "Sn 5p": {"electrons_per_atom": 2.7, "centre_eV": -3.74, "lower_mark_eV": -8.2, "upper_mark_eV": -0.8}}, "states_at_the_fermi_level_per_eV_per_atom": 0.35, "mean_states_per_eV_per_atom_in_ranges_from_the_fermi_level": {"−1.5 to 0 eV": 0.72, "−0.3 to 0 eV": 0.4, "0 to 0.3 eV": 0.3, "0 to 1.5 eV": 0.34}, "shares_at_the_fermi_level_percent": {"Sn 5p": 45, "Ni 3d": 27, "Sn 5s": 11, "Cu 3d": 7, "the rest": 10}, "states_at_the_fermi_level_per_eV_per_atom_of_its_element": {"Ni 3d": 0.38, "Cu 3d": 0.096, "Sn 5s": 0.075, "Sn 5p": 0.31}}, "ground_state": {"method": "r²SCAN", "program": "our DFT code", "energy_above_hull_meV_per_atom": 106, "magnetic_order": "none"}, "notes_on_the_results": {"notes": ["Within 1.5 eV of the Fermi level the density of states, per eV and atom and averaged over about 0.1 eV, is highest (1.44) at the lower end of that range. Within 1.5 eV of the Fermi level it is lowest (0.25) at +0.45 eV.", "The remaining notes are on the crystal's structure and ground state.", "Another structure of this formula, one built by analogy with a form of NiAuSn₂, in space group P-3m1, lies 95 meV per atom below the crystal."]}, "run_times": {"this_property": ["Our DFT code, r²SCAN single point with density of states (8 atoms, 432 k-points, 2,240-point k-mesh for the density of states): 20 s on 16 vCPUs (AMD EPYC)."]}}